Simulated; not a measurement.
{"formula": "Sr2Al3Sn", "space_group": "R-3m", "property": "Bader charges", "method": {"name": "r²SCAN, with Bader's analysis of the density", "program": "our DFT code", "known_error": "In our tests on over 100 crystals, our DFT code's and VASP's mean charges of an element differed by 0.01 e in the median, and by about 0.3 e at most, in perchlorates, where our DFT code's match a calculation with all the electrons."}, "notes": ["A Bader charge is not an oxidation state: in a salt it's usually smaller, and in an alloy it also counts how the atoms share the space.", "Our own script averages the atoms' charges, and gives any maximum of the density on a bond between two like atoms of a non-metal or metalloid to those atoms.", "Electrons between the atoms, as in an electride, count as an atom's unless the density has a maximum there.", "The values leave out spin–orbit coupling."], "values": {"mean_charges_e": {"Sr": 1.24, "Al": -0.35, "Sn": -1.44}, "mean_basin_volumes_Å3": {"Sr": 19.9, "Al": 24.4, "Sn": 35.5}}, "structure": {"cell": {"a": 5.795, "c": 15.315}, "sites": [["Sr", "6c", 0, 0, 0.3775], ["Al", "9d", 0.5, 0, 0.5], ["Sn", "3a", 0, 0, 0]], "relaxed_in": "r²SCAN", "starting_structure": "a calculated one from the Alexandria database"}, "ground_state": {"method": "r²SCAN", "program": "our DFT code", "energy_above_hull_meV_per_atom": 100, "magnetic_order": "none"}, "run_times": {"this_property": ["Our DFT code, r²SCAN single point with Bader charges (6 atoms, 9×9×9 k-mesh): 11 s on 4 vCPUs (AMD EPYC)."]}}